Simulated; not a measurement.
{"formula": "BiOCl", "space_group": "P4/nmm", "property": "refractive index and optical absorption", "method": {"name": "r²SCAN+rVV10 by independent particles, moved to HSE06's gap, without excitons, local fields, phonons or spin–orbit coupling", "program": "dft", "known_error": "In our tests on 54 crystals with direct gaps over 1.2 eV, it missed the refractive index measured below the gap by 3% on average, while Abbe numbers were about a quarter too high, and absorption near the edge was often only half the measured."}, "notes": ["Local fields would lower the index and the absorption most for light polarised perpendicular to its layers. In our tests on four layered semiconductors, that index less the one within the layers was 0.2 to 0.6 too high, so a large birefringence may be half the real one, and a small one many times too small or of the wrong sign. If p, d or f levels of Bi form a band edge, spin–orbit coupling mixes them, which can shrink the spread between polarisations.", "The onsets share the error of HSE06's gap. In our tests on 56 compounds of Tl, Pb or Bi, HSE06 without spin–orbit coupling missed the measured gap by 0.5 eV on average, and was usually too wide.", "The remaining notes are on the crystal's structure and ground state.", "Without spin–orbit coupling, a wide gap in r²SCAN+rVV10 of an oxide of Bi is typically within about 10% of the measured edge of absorption.", "With spin–orbit coupling a gap in r²SCAN+rVV10 is usually too narrow, so it needn't be nearer the real one than the gap without."], "caution": "Some of these results are doubtful; see the notes after them.", "values": {"refractive_index_at_long_wavelengths": 2.33, "electronic_permittivity": 5.45, "refractive_index_at_589_nm": 2.42, "refractive_index_at_589_nm_by_polarisation": {"across c": 2.48, "along c": 2.29}, "birefringence_at_long_wavelengths": 0.164, "birefringence_at_589_nm": 0.182, "abbe_number": 23, "onset_of_direct_absorption_at_1_per_μm_eV": 4.21, "onset_above_band_gap_eV": 0.63, "onset_of_direct_absorption_at_10_per_μm_eV": 4.97, "direct_absorption_at_589_nm_per_μm": 0, "efficiency_of_an_ideal_solar_cell_0.5_μm_thick_by_direct_absorption_percent": 0.0}, "measured": ["The measured optical gap is 3.36 eV, at an unstated temperature, by diffuse reflectance, on a powder of 21 nm crystallites, taken here to be of the form with space group P4/nmm (Bárdos et al., Materials, 2021).", "Another published value of the optical gap is 3.54 eV, from a Tauc plot for an indirect gap, at an unstated temperature, by diffuse reflectance, on a powder of nanoparticles, taken here to be of the form with space group P4/nmm (Sabuj et al., 2026).", "The measured refractive index is 2.15, for visible light polarised in the basal plane (quoted by Fleischer et al., U.S. Geological Survey Bulletin 1627, 1984).", "A measured optical gap includes the effect of vibrations, which usually narrow it, by as much as 1 eV in the widest gaps. The exciton's binding lowers it too, and only some calculations include that. It can lie above a calculated one where the gap is indirect or forbidden, or where it is read from a Tauc plot, which depends on the kind of transition that is assumed.", "An index that is measured with visible or near-infrared light lies above its long-wavelength limit, and the more so the nearer the light is to the gap.", "Measured: refractive index 2.15 (tetragonal, E0_1 type, at 589 nm).", "Measured: refractive index 2.15 (bismoclite, at 589 nm, in the basal plane).", "Measured: refractive index 2.15 (at 589 nm, 298 K).", "Measured: size of the birefringence 0.03 (bismoclite, at 589 nm)."], "structure": {"origin_choice": 2, "cell": {"a": 3.887, "c": 7.377}, "sites": [["Bi", "2c", 0.25, 0.25, 0.17], ["O", "2a", 0.75, 0.25, 0], ["Cl", "2c", 0.25, 0.25, 0.6492]], "relaxed_in": "r²SCAN+rVV10", "starting_structure": "a measured one from the Crystallography Open Database"}, "ground_state": {"method": "r²SCAN+rVV10", "program": "dft", "energy_above_hull_meV_per_atom": 0, "magnetic_order": "none"}, "notes_on_the_results": {"notes": ["Every transition is moved up by 0.69 eV, which makes the least direct gap 4.12 eV, as in HSE06. The band gap in HSE06 is 3.58 eV, and without phonons nothing is absorbed between the two.", "The transition across r²SCAN+rVV10's least direct gap, at Z, is allowed: its Kane energy 2|p|²/m is 1.57 eV, as a mean over polarisations (0.00 across c and 4.7 along c). That is summed over the 2 transitions within about 0.03 eV of the lowest.", "Some polarisation reaches 1 per μm at 4.12 eV, and at 4.87 eV all of them do, a spread of 0.74 eV. By axis, it is first reached at 4.87 eV across c and 4.12 eV along c.", "Up to 11 eV, the mean ε₂, smoothed, has peaks of 11 at 5.8 eV and 13 at 6.6 eV.", "Spin–orbit coupling, which is left out, narrows the least direct gap by 0.38 eV, and may move the onsets by as much."]}, "run_times": {"this_property": ["HSE06 single point with band energies (6 atoms, 72 k-points, bands at 4 k-points): 5 s on 16 vCPUs (AMD EPYC).", "r²SCAN+rVV10 single point with independent-particle optics, 2 runs (6 atoms, 150 k-points): 6 s (1 k-point for the optics, 12 empty bands) and 43 s (23 empty bands) on 4 vCPUs (AMD EPYC).", "Together these used 4.6 vCPU-minutes."]}}